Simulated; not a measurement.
{"formula": "Cr2Rh5Ir", "space_group": "Pbam", "property": "relaxed structure and formation energy", "method": {"name": "r²SCAN", "program": "dft", "known_error": "On magnetic metals in our tests, it missed measured formation enthalpies by 0.08 eV per atom and volumes by 2% on average. Its competing phases and elements may have used any of our builds. Put on one zero, their energies agreed within 0.13 meV per atom in nine of ten, but about one magnetic run in fifty ended in another state."}, "notes": ["A learned potential took the relaxation's first steps, and DFT finished it. No distortion of lower symmetry was looked for, except any that an order of spins or orbitals brings, so the crystal may be unstable against one.", "The values with spin–orbit coupling rest on a further run, with no atom moved and the spins started along c. All the others leave it out.", "The hull is built from a list of measured and predicted phases of these elements, in the same method. Most of those were relaxed by a learned potential and then loosely by DFT, which in a few left the potential's cell as it was.", "In our tests the cohesive energies of 22 transition metals missed by 0.4 eV per atom on average, and a compound carries its elements' errors in proportion.", "The states at the Fermi level are averaged over about 0.1 eV.", "A label such as Rh1 counts that element's sites, in the structure's order.", "The formation energy is relative to antiferromagnetic bcc Cr, fcc Rh and fcc Ir.", "Our list of phases has no other structure of this formula, so none was compared.", "r²SCAN puts the magnetic metals Cr, Fe and Co too low in energy beside many of their compounds, so one that has been made can seem unstable, most of all where that element is among its competing phases. In our tests, the formation energies of CoSb, Co₂P, Zr₂Co, HfCo₂, FeGe, FeSi and Cr₃Si lay about 0.1 to 0.2 eV per atom above measured ones, but those of Pt's alloys with Cr or Fe (CrPt₃, FePt, FePt₃ and Fe₃Pt) lay about as far below.", "r²SCAN can give a metal moments that are too large, or that the real one lacks, and can choose the wrong order."], "values": {"formation_energy_eV_per_atom": -0.17, "energy_above_hull_meV_per_atom": 1, "cohesive_energy_eV_per_atom": 5.33, "band_gap_eV": 0.0, "states_at_fermi_level_per_eV_per_atom": 0.94, "unenhanced_sommerfeld_coefficient_mJ_per_K2_per_mol_of_atoms": 2.22, "density_g_per_cm3": 12.35, "volume_Å3_per_atom": 13.63, "magnetic_order": "antiferromagnetic", "kind_of_order_is_decided_in_this_method": true, "net_moment_μB_per_formula_unit": 0.0, "formation_energy_with_spin_orbit_eV_per_atom": -0.171, "band_gap_with_spin_orbit_eV": 0.0, "states_at_fermi_level_with_spin_orbit_per_eV_per_atom": 0.94, "dimensions_of_bonding": 3, "is_polar": false, "nearest_neighbours_Å": {"Cr–Rh": 2.67, "Rh–Ir": 2.67, "Rh–Rh": 2.68}, "neighbours": {"Cr": "10 Rh at 2.67 to 2.70 Å and 2 Ir at 2.68 Å [cuboctahedron]", "Rh1": "6 Rh (4 at 2.68 and 2 at 2.70 Å), 2 Ir at 2.68 Å and 4 Cr at 2.68 Å [cuboctahedron]", "Rh2": "4 Cr (2 at 2.67 and 2 at 2.69 Å), 2 Ir at 2.68 Å and 6 Rh (4 at 2.68 and 2 at 2.69 Å) [cuboctahedron]", "Rh3": "1 Ir at 2.67 Å, 4 Cr (2 at 2.67 and 2 at 2.70 Å) and 7 Rh (4 at 2.68, 2 at 2.69 and 1 at 2.70 Å) [cuboctahedron]", "Ir": "8 Rh (2 at 2.67 and 6 at 2.68 Å) and 4 Cr at 2.68 Å [cuboctahedron]"}, "shortest_distances_of_other_pairs_Å": {"Cr–Cr": 3.78, "Ir–Ir": 3.79}, "lowest_mixture_of_other_formulas": [{"formula": "CrRh3", "space_group": "Pm-3m", "share_of_atoms": 0.833, "formation_energy_eV_per_atom": -0.155, "structure_is_from": "the Materials Project"}, {"formula": "CrIr3", "space_group": "Pm-3m", "share_of_atoms": 0.167, "formation_energy_eV_per_atom": -0.249, "structure_is_from": "the Materials Project"}], "energy_above_that_mixture_meV_per_atom": 1}, "structure": {"cell": {"a": 5.361, "b": 10.727, "c": 3.791}, "sites": [["Cr", "4g", 0.2491, 0.3752, 0], ["Rh", "2b", 0, 0, 0.5], ["Rh", "4g", 0.2503, 0.1243, 0], ["Rh", "4h", -0.0014, 0.7487, 0.5], ["Ir", "2d", 0, 0.5, 0.5]], "relaxed_in": "r²SCAN", "before_relaxation": {"source": "a calculated one from the Alexandria database", "space_group": "Pbam", "cell": {"a": 5.375, "b": 10.752, "c": 3.808}, "sites": [["Cr", "4g", 0.2464, 0.3759, 0], ["Rh", "2b", 0, 0, 0.5], ["Rh", "4g", 0.2499, 0.1247, 0], ["Rh", "4h", 0, 0.749, 0.5], ["Ir", "2d", 0, 0.5, 0.5]]}}, "run_times": {"relaxation_and_ground_state": ["The learned potential PET-OMat, first guess at the structure, which DFT may not use (16 atoms): 8 s on 4 vCPUs (Intel Xeon).", "r²SCAN single point (16 atoms, 48 k-points, spin-polarised): 68 s on 4 vCPUs (Intel Xeon).", "r²SCAN single point (16 atoms, 216 k-points, spin-polarised, light settings): 49 s on 16 vCPUs (Intel Xeon).", "r²SCAN relaxation, 3 runs (spin-polarised): from 59 s (16 atoms, 180 k-points, 5 steps) to 2.5 min (32 atoms, 210 k-points, 5 steps) on 16 vCPUs (Intel Xeon), summing to 4.5 min.", "r²SCAN single point (16 atoms, 216 k-points, light settings): 27 s on 4 vCPUs (Intel Xeon).", "r²SCAN single point, 18 runs (spin-polarised): from 18 s (16 atoms, 216 k-points, light settings) to 1.9 min (32 atoms, 210 k-points) on 16 vCPUs (Intel Xeon), summing to 14 min.", "r²SCAN single point with band energies (32 atoms, 210 k-points, bands at 126 k-points, spin-polarised): 1.7 min on 16 vCPUs (AMD EPYC).", "r²SCAN single point with density of states (32 atoms, 64 k-points, 512-point k-mesh for the density of states, spin-polarised): 88 s on 16 vCPUs (Intel Xeon).", "r²SCAN+SOC single point with density of states (32 atoms, 64 k-points, 512-point k-mesh for the density of states): 12 min on 16 vCPUs (Intel Xeon).", "Together these used 9.5 vCPU-hours."]}}